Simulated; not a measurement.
{"property": "formation energy and charge levels of a defect in a 2D semiconductor or insulator", "host": "monolayer GeSe (puckered)", "formula": "GeSe", "defect": "N on a site of Se", "symbol": "N_Se", "series": ["Atoms on a site of Se, in monolayer GeSe, with what is put in changing", "Monolayers with N on the site of an anion, with the host changing"], "method": "Plane-wave PAW DFT in our DFT code, on a free-standing monolayer that repeats only in its plane, with no symmetry and no vibrations. r²SCAN+rVV10 made 86 rough relaxations in a cell of 48 sites at one k-point, from different sites, remade bonds, random moves and net spins, and from the lowest neutral shapes among 120 relaxations in the learned potential PET-MAD and in another. r²SCAN+rVV10 relaxed the lowest few at each charge in the main cell of 100 sites at Γ, and HSE06, which has no dispersion here, relaxed the lowest few of those, and each charge's shape at the next. r²SCAN+rVV10 also tried HSE06's lowest. rev-vdW-DF2 relaxed only r²SCAN+rVV10's lowest, or failing that HSE06's. Each of these three functionals has its own lattice, which is held. Forces were brought under 0.025 eV/Å. The charges from −2 to +2 were tried. The screened hybrid is a single point on HSE06's structure. It is r²SCAN with a share of exact exchange that follows the sheet's calculated screening, from 8% at short range to 100% at long range. Spin–orbit coupling is only in the values that name it, which are single points with any moment along the normal. Each listed charge's lowest state in the main cell was tested by our DFT code's search for lower electronic states. A charged cell is corrected to a lone defect by our own form of the dielectric-slab correction (after Komsa and others, Phys. Rev. X 4, 031044), with r²SCAN+rVV10's static polarisabilities and the far atoms' potentials.", "lab_check_and_known_error": "This kind missed its lab check for levels, sites and ionisation energies, and passed it for the type of doping. The levels were measured by tunnelling in Mo and W dichalcogenides on substrates, while these sheets are free, and are themselves uncertain by 0.1 to 0.35 eV. With spin–orbit shifts added, HSE06's one-electron levels missed 21 measured depths by 0.30 eV on average (14% of the gap, against a mark of 10%), mostly by being shallower, and ordered 87% of clearly different pairs rightly. Its charge transition levels missed 12 by 0.29 eV (15%), the screened hybrid's by 0.27 (14%), and both ordered only 55% rightly. HSE06 had the measured type of doping in 24 of 26 cases, and the site, shape or spin in 10 of 14, some of them measured on thicker crystals, and two hosts' ionisation energies missed by 3% on average. Before doubtful measurements were set aside those were 25 of 29, 10 of 15 and, for three hosts, 6%. No formation energy was checked against a measurement. In r²SCAN+rVV10, and mostly in Mo and W dichalcogenides, a cell about twice as large moved formation energies and levels by 0.02 eV on average (under 1% of the mean energy or gap), though a shallow carrier's can move by 0.2. In that functional VASP repeated 49 formation energies to 0.02 eV on average (0.7% of their mean size), and 99 levels to under 0.01 eV (0.3% of the gap). In 59 cases from across this kind, a search with three times the starts found an HSE06 state that was over 0.1 eV lower (4% of a typical gap) at 10 of 195 charges, by up to 0.85 eV, though at none in a Mo or W dichalcogenide.", "definitions": "A defect counts as named while its guests stay near their sites and no other atom leaves its own by most of a bond. Other defects of the same atoms, such as swaps, weren't searched in full. Charge transition levels are thermodynamic, between the lowest shapes and spins found at each charge, and include the weakly screened energy of charging a sheet in vacuum. Of the band gaps, only the screened hybrid's and G₀W₀'s have that energy too, so a level just beyond another method's edge (a negative depth) can be inside a free sheet's gap. The screened hybrid's depths can be a few tenths of an eV too large, as its gap is mostly wider than G₀W₀'s and lacks spin–orbit coupling. A substrate or a dielectric would narrow the gap, and make donors and acceptors shallower. A carrier spreads over the cell if its mean weight on the outer half of the atoms is over 60% of that on all. A charge that is only such a carrier isn't counted, and a method that doesn't hold a charge has no value for its levels. A defect that is positive at mid-gap acts as a donor, and one that is negative as an acceptor, while a neutral one may still be a deep trap. There two charges are given where a level lies within 0.1 eV, and a neutral defect's spread carrier counts as given up. The screening length is 2π times the in-plane polarisability. One-electron levels are Kohn–Sham eigenvalues above that method's valence band, aligned by the far atoms with no charge correction. They're among the ten bands on either side of the last filled one, less those that spread over the cell. Without spin or spin–orbit coupling each holds two electrons. HSE06's solid reservoirs have r²SCAN+rVV10's cells, which are scaled to its own minimum unless they hold layers, chains or molecules. In a limit that is rich in one of the host's elements, the monolayer sets the other's, and no further compound is considered. A method in which the monolayer is unstable against its elements has no such limits. Heights count from the bent sheet, and nearest atoms are in Å from the defect's middle, with z along the normal. Moments are Hirshfeld's. A small v is a vacancy.", "notes": ["At the charge +2, r²SCAN+rVV10 didn't hold a further hole at the defect.", "In r²SCAN+rVV10 the level to the charge -2 lies well inside the conduction band, and isn't listed."], "host_values": {"lattice_constants_Å": {"HSE06": [3.798, 4.605], "r²SCAN+rVV10": [3.765, 4.633], "rev-vdW-DF2": [3.96, 4.285]}, "bonds_in_HSE06_Å": {"Ge–Se": [2.52, 2.57]}, "band_gap_eV": {"HSE06": 1.91, "screened hybrid": 2.65, "r²SCAN+rVV10": 1.61, "rev-vdW-DF2": 1.19, "r²SCAN+rVV10 with spin–orbit coupling": 1.57, "G₀W₀ from r²SCAN, on HSE06's structure": 2.65}, "valence_band_from_the_vacuum_eV": {"HSE06": -5.12, "screened hybrid": -5.51, "r²SCAN+rVV10": -4.99, "rev-vdW-DF2": -4.71, "r²SCAN+rVV10 with spin–orbit coupling": -4.97}, "static_screening_length_in_r²SCAN+rVV10_Å": 46.0, "carriers_trapped_by_the_perfect_sheet": {"about": "In the same cells and methods, the sheet with no defect was searched for a pair of holes or of electrons that traps itself, from joined atoms and broken bonds, and in HSE06 for a single carrier, from a few distortions. A positive depth means that they are lower trapped than in the band, and a negative one that the state is metastable. No barrier to trapping was calculated, and none of this was checked against a measurement.", "states": [{"carriers": "an electron", "structure_in_HSE06": "No bond is made or broken. The largest moment is 0.23 μB, on Ge.", "transition": "(0/-1)", "below_the_conduction_band_eV": {"HSE06": -0.34, "screened hybrid": 0.04}}, {"carriers": "two electrons", "structure_in_HSE06": "Of the host's atoms, these have drawn together: Ge–Ge from 3.94 to 2.61 Å, Ge–Se from 3.45 to 2.61 Å and Ge–Se from 3.45 to 2.74 Å. Of the host's atoms, these have drawn apart: Ge–Se from 2.57 to 3.12 Å, Ge–Se from 2.57 to 3.16 Å and Ge–Se from 2.57 to 3.47 Å. The sheet bends by 0.3 Å across the cell.", "transition": "(0/-2)", "below_the_conduction_band_eV": {"HSE06": -0.17, "screened hybrid": 0.22, "r²SCAN+rVV10": -0.33}}]}, "formation_energy_eV_per_formula_unit": {"HSE06": -0.36, "r²SCAN+rVV10": -0.17, "rev-vdW-DF2": -0.29}}, "formation_energy_when_neutral_eV": {"caution": "Some of these results are doubtful; see the notes after them.", "from N₂ gas and solid Se (P3_121)": {"HSE06": 2.17, "r²SCAN+rVV10": 1.76, "rev-vdW-DF2": 1.64}, "on the two limits": "They are lower bounds, since a guest's own compounds with the host's elements may form first, which can raise them by several eV.", "Ge-rich, with N from N₂ gas": {"HSE06": 1.81, "r²SCAN+rVV10": 1.59, "rev-vdW-DF2": 1.35}, "Se-rich, with N from N₂ gas": {"HSE06": 2.17, "r²SCAN+rVV10": 1.76, "rev-vdW-DF2": 1.64}, "notes_on_the_results": {"caution": ["In rev-vdW-DF2 a carrier spreads over the cell, unlike in HSE06."]}}, "charge_with_the_Fermi_level_at_mid_gap": {"HSE06": "-1", "screened hybrid": "-1", "r²SCAN+rVV10": "-1", "rev-vdW-DF2": "-1"}, "charges_stable_within_the_gap": {"HSE06": [0, -1], "screened hybrid": [1, 0, -1]}, "charge_transition_levels": [{"transition": "(+1/0)", "caution": "Some of these results are doubtful; see the notes after them.", "from_the_vacuum_eV": {"HSE06": -5.17, "screened hybrid": -5.31, "r²SCAN+rVV10": -5.31, "r²SCAN+rVV10 with spin–orbit coupling": -5.31}, "above_the_valence_band_eV": {"HSE06": -0.05, "screened hybrid": 0.2, "r²SCAN+rVV10": -0.32, "r²SCAN+rVV10 with spin–orbit coupling": -0.34}, "below_the_conduction_band_eV": {"HSE06": 1.96, "screened hybrid": 2.45, "r²SCAN+rVV10": 1.93, "r²SCAN+rVV10 with spin–orbit coupling": 1.9}, "notes_on_the_results": {"caution": ["At the charge +1 the carrier is lower when spread over the cell in r²SCAN+rVV10, where a higher state that holds it is counted."]}}, {"transition": "(0/-1)", "caution": "Some of these results are doubtful; see the notes after them.", "from_the_vacuum_eV": {"HSE06": -4.59, "screened hybrid": -4.62, "r²SCAN+rVV10": -4.57, "rev-vdW-DF2": -4.39, "r²SCAN+rVV10 with spin–orbit coupling": -4.56}, "above_the_valence_band_eV": {"HSE06": 0.52, "screened hybrid": 0.89, "r²SCAN+rVV10": 0.42, "rev-vdW-DF2": 0.32, "r²SCAN+rVV10 with spin–orbit coupling": 0.41}, "below_the_conduction_band_eV": {"HSE06": 1.39, "screened hybrid": 1.76, "r²SCAN+rVV10": 1.19, "rev-vdW-DF2": 0.87, "r²SCAN+rVV10 with spin–orbit coupling": 1.16}, "notes_on_the_results": {"caution": ["In rev-vdW-DF2 a carrier spreads over the cell, unlike in HSE06."]}}], "agreement_of_the_methods": "HSE06, r²SCAN+rVV10 and rev-vdW-DF2 agree on the sign of the formation energy from the elements, and span 0.53 eV, or 24% of the largest. HSE06, screened hybrid, r²SCAN+rVV10 and rev-vdW-DF2 agree on its charge at mid-gap. From the vacuum, the 3 functionals' (+1/0) levels span 0.14 eV, or 7% of HSE06's gap. From the vacuum, the 4 functionals' (0/-1) levels span 0.23 eV, or 12% of HSE06's gap.", "states": [{"charge": 1, "method": "HSE06", "net_spin_μB": 0, "structure": "One N lies 0.61 Å inwards and 0.47 Å sideways from a site of Se, with 3 Ge at 1.75 and 2.01 (×2) Å. Around a taken site of Se, Ge–Ge has closed from 3.80 to 3.12 Å and Ge–Ge has closed from 3.94 to 3.37 Å (×2). The sheet bends by 0.1 Å across the cell.", "Bader_charges_e": ["N -1.51"], "one_electron_levels_in_the_gap_eV": {"HSE06": ["1.34: empty, 56% on Ge, 33% on Se, 11% on N", "1.67: empty, 55% on Ge, 40% on Se"], "r²SCAN+rVV10 with spin–orbit coupling": ["0.61 (×2): empty", "1.42 (×2): empty"]}, "charge_correction_eV": 0.58, "nearest_atoms": ["N 0.00 0.00 0.62", "Ge 0.00 -1.33 -0.51", "Ge 1.56 1.14 1.16", "Ge -1.56 1.14 1.16", "Se -1.89 1.86 -1.25", "Se 1.89 1.86 -1.25", "Ge 1.88 -3.41 1.44", "Ge -1.88 -3.41 1.44", "Se 1.85 -2.62 -1.12", "Se -1.85 -2.62 -1.12", "Se 3.68 -0.45 1.23", "Se -3.68 -0.45 1.23"]}, {"charge": 0, "method": "HSE06", "net_spin_μB": 1, "structure": "One N lies 0.52 Å inwards and 0.36 Å sideways from a site of Se, with 3 Ge at 1.84 and 1.95 (×2) Å. Around a taken site of Se, Ge–Ge has closed from 3.80 to 3.02 Å and Ge–Ge has closed from 3.94 to 3.29 Å (×2).", "largest_moments_μB": ["Ge 0.36", "N 0.14", "Se 0.10", "Se 0.10", "Se 0.05", "Se 0.05"], "Bader_charges_e": ["N -1.56"], "one_electron_levels_in_the_gap_eV": {"HSE06": ["0.76: down, empty, 47% on Ge, 41% on Se, 12% on N"], "r²SCAN+rVV10 with spin–orbit coupling": ["0.33: empty"]}, "nearest_atoms": ["N 0.00 0.00 0.64", "Ge 0.00 -0.85 -0.99", "Ge 1.51 1.10 1.19", "Ge -1.51 1.10 1.19", "Se 1.89 1.92 -1.22", "Se -1.89 1.92 -1.22", "Ge 1.86 -3.21 1.29", "Ge -1.85 -3.21 1.29", "Se 1.83 -2.54 -1.18", "Se -1.83 -2.54 -1.18", "Se 3.71 -0.43 1.15", "Se -3.71 -0.43 1.15"]}, {"charge": -1, "method": "HSE06", "net_spin_μB": 0, "structure": "One N lies 0.59 Å inwards and 0.32 Å sideways from a site of Se, with 3 Ge at 1.89 and 1.92 (×2) Å. Around a taken site of Se, Ge–Ge has closed from 3.80 to 2.93 Å and Ge–Ge has closed from 3.94 to 3.28 Å (×2). The sheet bends by 0.2 Å across the cell.", "Bader_charges_e": ["N -1.63"], "one_electron_levels_in_the_gap_eV": {"HSE06": [], "r²SCAN+rVV10 with spin–orbit coupling": []}, "charge_correction_eV": 0.6, "nearest_atoms": ["N 0.00 0.00 0.43", "Ge 0.00 -0.70 -1.33", "Ge -1.47 1.10 1.00", "Ge 1.47 1.10 1.00", "Se 1.91 2.02 -1.42", "Se -1.91 2.03 -1.42", "Ge 1.86 -3.16 1.22", "Ge -1.86 -3.16 1.22", "Se 1.84 -2.65 -1.22", "Se -1.84 -2.65 -1.22", "Se -3.70 -0.42 0.99", "Se 3.70 -0.42 0.99"]}], "lowest_neutral_shapes_of_the_search": [{"method": "r²SCAN+rVV10, roughly, in the small cell", "above_the_lowest_eV": 0.0, "net_spin_μB": 1, "structure": "One N lies 0.53 Å inwards and 0.37 Å sideways from a site of Se, with 3 Ge at 1.85 and 1.95 (×2) Å. Around a taken site of Se, Ge–Ge has closed from 3.77 to 3.03 Å, Ge–Ge has closed from 3.95 to 3.31 Å and Ge–Ge has closed from 3.95 to 3.32 Å."}, {"method": "r²SCAN+rVV10, roughly, in the small cell", "above_the_lowest_eV": 0.39, "net_spin_μB": 1, "structure": "One Ge lies 1.25 Å inwards and 0.84 Å sideways from a site of Ge, with 1 N at 1.82 Å, 2 Se at 2.35 and 2.46 Å and 1 Ge at 2.67 Å. One N lies 0.45 Å inwards and 0.36 Å sideways from a site of Se, with 3 Ge at 1.82 and 1.94 (×2) Å. Around a taken site of Se, Ge–Ge has closed from 3.77 to 2.99 Å. Those two sites are 2.53 Å apart. Of the host's atoms, these have drawn apart: Ge–Se from 2.52 to 3.77 Å. The sheet bends by 0.2 Å across the cell."}, {"method": "r²SCAN+rVV10, roughly, in the small cell", "above_the_lowest_eV": 0.93, "net_spin_μB": 1, "structure": "One Ge lies 1.48 Å inwards and 1.00 Å sideways from a site of Ge, with 1 N at 1.84 Å, 2 Se at 2.40 and 2.46 Å and 2 Ge at 2.68 and 2.79 Å. One N lies 0.98 Å inwards and 0.16 Å sideways from a site of Se, with 3 Ge at 1.84, 1.92 and 1.99 Å. Those two sites are 2.56 Å apart. The sheet bends by 0.2 Å across the cell."}, {"method": "r²SCAN+rVV10, roughly, in the small cell", "above_the_lowest_eV": 1.41, "net_spin_μB": 1, "structure": "One Ge lies 0.23 Å inwards and 1.08 Å sideways from a site of Ge, with 1 N at 1.94 Å and 2 Se at 2.55 and 2.69 Å. One N lies 1.18 Å inwards and 1.21 Å sideways from a site of Se, with 2 Ge at 1.88 and 1.94 Å and 1 Se at 1.89 Å. From it, that site's other neighbours are 1 Ge at 3.41 Å. Those two sites are 2.56 Å apart. Of the host's atoms, these have drawn together: Ge–Ge from 3.95 to 2.63 Å. Of the host's atoms, these have drawn apart: Ge–Se from 2.56 to 3.10 Å. The sheet bends by 0.3 Å across the cell."}], "run_times": ["r²SCAN+rVV10 single point in our DFT code (48 atoms): 20 s on 4 vCPUs (AMD EPYC).", "r²SCAN+rVV10 rough relaxations of the search, up to eight in turn, in our DFT code, 16 runs (48 atoms): 137 to 3,357 s each on 4 vCPUs (AMD EPYC, Intel Xeon).", "relaxations with a learned potential, and not DFT (48 atoms): 5 s on one shared H100.", "relaxations with the learned potential PET-MAD, and not DFT (48 atoms): 124 s on 16 vCPUs (AMD EPYC).", "r²SCAN+rVV10 single point in our DFT code, 5 runs (100 atoms): 54 to 170 s each on 16 vCPUs (AMD EPYC, Intel Xeon).", "r²SCAN+rVV10 relaxation in our DFT code, 8 runs (100 atoms): 91 to 770 s each on 16 vCPUs (AMD EPYC, Intel Xeon).", "HSE06 single point in our DFT code (100 atoms): 16 s on one H200.", "HSE06 relaxation in our DFT code, 5 runs (100 atoms): 15 to 26 s each on one H200.", "HSE06 search for a lower electronic state in our DFT code, 3 runs (100 atoms): 39 to 50 s each on one H200.", "r²SCAN+rVV10 search for a lower electronic state in our DFT code, 3 runs (100 atoms): 124 to 186 s each on 16 vCPUs (AMD EPYC).", "screened hybrid single point in our DFT code (100 atoms): 41 s on one H200.", "screened hybrid single point with a search for a lower electronic state in our DFT code, 3 runs (100 atoms): 55 to 126 s each on one H200.", "rev-vdW-DF2 single point in our DFT code (100 atoms): 39 s on 16 vCPUs (AMD EPYC).", "rev-vdW-DF2 relaxation with a search for a lower electronic state in our DFT code, 3 runs (100 atoms): 128 to 252 s each on 16 vCPUs (AMD EPYC, Intel Xeon).", "r²SCAN+rVV10 spin–orbit single point in our DFT code (100 atoms): 13 s on one H200.", "r²SCAN+rVV10 spin–orbit single point with a search for a lower electronic state in our DFT code, 3 runs (100 atoms): 13 to 34 s each on one H200."]}